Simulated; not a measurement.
{"material": "amorphous SiO₂/largely crystalline HfO₂ with an oxide layer of 50% Ce and 50% Zr", "family": "dipole layers between amorphous silica and largely crystalline hafnia", "design": {"dopant": "Ce", "codopant": "Zr", "share": 50}, "added_cations_1e14_per_cm2": {"Ce": 3.63, "Zr": 3.63}, "method": "Learned potentials made this structure. NEP89 quenched the two films, and PET-MAD relaxed them, and then, with every mass set to 25 u, melted the middle of the stack at 5000 K, held it at 3200 K for 4.5 ps, cooled it to 1400 K in 9 ps and then to 100 K, and relaxed it. r²SCAN at 500 eV (PAW, Γ point, dipole correction) then relaxed it for up to 12 steps, towards 0.12 eV/Å. Atoms tagged 0 stayed where the potentials put them, and those tagged 2 moved as one body. The undoped stacks' and crystalline oxides' values were calculated beforehand in the DFT code, with the same PAW files. A threshold shift is the vacuum step of a blank, which is the same stack with a layer of HfO₂, less this stack's.", "check_against_measurements": "This method missed its check: for six elements, differences between mean shifts were 0.32 V off, where 0.25 was allowed and predicting no change gives 0.44. That supports a large change's direction, and not its size. The other quantities are unchecked. No measured shift was compared for Ce. No measured shift was compared for Zr.", "limits": "There is no silicon channel, gate metal or fixed charge, and the layer was put at the interface by hand. The potentials have no explicit long-range electrostatics. PET-MAD's energies favour large dipoles more than r²SCAN's do, so it probably exaggerates differences between layers. The slab's free faces can set its gap. The melt's height is fixed by an assumed volume for each oxide, which the added thickness mostly repeats.", "note": "This is one small glass. Its step scatters from glass to glass by 0.6 to 1.2 V, depending on the layer, so only the mean of many is a prediction. A state's shares are as the DFT code divides it among the atoms, and another division would give other shares.", "zero_of_the_shifts": "The blank only adds HfO₂ to HfO₂, which should shift nothing, yet its vacuum step lies 0.26 ± 0.05 V from that of the stack with no layer, for an unknown cause. So the zero of these shifts is unsure by about that much, and those from the blank were mostly more negative than the measured ones.", "threshold_shift_of_all_cells_V": {"mean": -0.404, "standard_error": 0.06, "cells": 124, "mean_from_the_stack_with_no_layer": -0.144}, "r2SCAN": {"vacuum_step_hafnia_less_silica_eV": -1.226, "slab_gap_eV": 1.679, "highest_filled_state_shares": {"O": 0.92, "Si": 0.01, "Hf": 0.02, "Ce": 0.03, "Zr": 0.01}, "lowest_empty_state_shares": {"O": 0.03, "Si": 0.0, "Hf": 0.0, "Ce": 0.97, "Zr": 0.0}, "threshold_shift_V": -0.434, "largest_force_left_eV_per_angstrom": 0.111, "dopants": {"Ce": {"effective_coordination_number": 4.31, "oxygen_bond_angstrom": 2.206, "share_of_its_oxygens_on_Si": 0.31, "share_of_its_oxygens_on_Hf": 0.62}, "Zr": {"effective_coordination_number": 5.58, "oxygen_bond_angstrom": 2.088, "share_of_its_oxygens_on_Si": 0.06, "share_of_its_oxygens_on_Hf": 0.88}}, "Si_O_Si_bridges": 44, "oxygens_on_one_Si": 8, "O_O_bonds": 0}, "structure_from_the_learned_potentials": {"cell_angstrom": [10.5, 10.5, 29.0], "elements": "O O O O O O Si O O O O Si O Si O O O O O O Si Si O O O Si O O Si Si O O Si O O O Si Si O O O Si O Si O Si O O O O O Si Si Si O O Si Si O Si O Si O Si O O O Si O O O Si O Hf Hf O O Hf O Hf Hf O O Hf O O Hf O O O O O Hf Hf Hf O O O O O O Hf O Hf O O O Hf O Hf O Hf Hf Hf O O Hf O O O O O O Hf O O O O O O O O Hf O O O Hf Hf O O Hf Hf O O Ce Ce Zr O O O O O O O O O Ce Zr O O Zr O O O O O Ce Zr", "tags": "011100101001001010101011100101000010110010110100011001110010010011011101122211221122222221111111222122221222111221111121211112221121122121222111111111111111111111111111", "positions_angstrom": [[5.513, 0.102, 5.344], [9.568, 0.581, 9.53], [8.403, 5.638, 13.741], [6.324, 7.0, 9.983], [1.048, 9.253, 6.108], [4.401, 6.578, 8.233], [4.381, 3.44, 9.488], [0.268, 1.223, 5.303], [5.772, 0.596, 12.322], [9.171, 1.807, 7.29], [7.974, 6.078, 5.175], [2.17, 2.822, 12.749], [6.774, 4.021, 6.154], [9.333, 6.546, 7.917], [7.616, 9.762, 18.237], [2.059, 8.61, 8.422], [8.589, 9.848, 11.867], [5.366, 3.629, 8.235], [9.03, 6.572, 9.533], [2.837, 3.448, 8.795], [5.133, 7.67, 9.144], [8.251, 4.642, 5.954], [4.409, 4.635, 10.591], [7.09, 3.391, 13.368], [3.629, 3.631, 13.088], [6.03, 10.327, 8.359], [4.247, 4.987, 6.191], [6.353, 0.037, 9.899], [10.263, 1.562, 8.442], [2.422, 8.74, 10.011], [8.074, 7.434, 7.362], [4.642, 2.486, 5.936], [9.298, 1.867, 5.669], [9.106, 3.44, 5.232], [10.499, 1.062, 11.844], [2.879, 0.58, 5.843], [6.269, 1.301, 10.97], [1.484, 6.162, 11.398], [4.71, 0.629, 7.818], [7.489, 8.835, 5.248], [2.307, 1.219, 12.959], [4.408, 0.924, 6.228], [1.543, 7.647, 10.785], [1.323, 0.156, 12.183], [7.22, 0.104, 7.305], [4.202, 4.921, 12.169], [5.75, 8.758, 8.121], [9.016, 5.047, 7.343], [2.831, 7.26, 6.287], [2.018, 2.972, 11.15], [2.072, 10.13, 10.786], [1.318, 0.357, 6.224], [1.547, 7.996, 7.014], [1.547, 3.641, 9.773], [2.936, 5.957, 12.187], [1.296, 5.2, 10.092], [7.268, 7.373, 5.929], [4.265, 6.544, 6.611], [5.453, 9.184, 16.655], [5.257, 3.793, 6.622], [1.049, 0.831, 7.761], [7.772, 6.505, 10.592], [5.643, 7.14, 5.968], [7.098, 10.354, 5.693], [5.101, 2.249, 10.357], [4.05, 8.405, 10.145], [0.276, 7.023, 7.297], [9.088, 0.664, 11.101], [5.594, 5.441, 12.86], [0.254, 2.951, 9.121], [8.124, 0.929, 5.031], [7.244, 4.912, 12.844], [0.106, 7.208, 14.745], [0.46, 1.856, 23.538], [0.46, 7.11, 23.536], [5.712, 3.009, 23.96], [2.103, 9.857, 20.357], [4.729, 7.477, 17.282], [9.214, 8.26, 23.961], [9.211, 9.695, 22.432], [7.286, 0.505, 19.806], [9.249, 10.164, 20.223], [2.205, 8.258, 23.962], [7.46, 7.112, 23.541], [7.459, 0.606, 21.952], [3.959, 0.606, 21.95], [2.21, 4.444, 22.439], [5.71, 8.26, 23.969], [9.21, 5.818, 23.91], [0.672, 7.5, 18.799], [4.111, 3.266, 19.119], [2.812, 8.0, 16.818], [9.394, 8.776, 18.307], [7.302, 9.946, 16.166], [7.48, 5.811, 19.749], [3.357, 10.462, 18.2], [7.463, 3.332, 22.145], [3.96, 5.857, 21.954], [0.463, 5.849, 21.957], [4.24, 8.457, 13.351], [0.462, 3.323, 22.147], [3.959, 7.108, 23.541], [5.707, 0.568, 23.906], [2.209, 9.693, 22.431], [2.237, 1.943, 19.976], [0.46, 8.573, 22.138], [2.213, 5.816, 23.911], [5.712, 4.449, 22.435], [8.849, 7.192, 19.478], [4.062, 5.538, 19.685], [9.202, 4.692, 20.345], [5.71, 9.697, 22.437], [9.214, 4.447, 22.438], [0.604, 0.715, 19.815], [0.523, 9.978, 18.216], [5.712, 0.894, 15.204], [0.282, 5.839, 19.796], [5.601, 9.96, 20.324], [2.208, 3.005, 23.968], [8.937, 8.741, 16.389], [3.96, 3.331, 22.15], [8.208, 1.297, 16.031], [2.126, 4.849, 20.208], [4.088, 0.712, 16.471], [5.834, 3.516, 16.416], [9.209, 0.566, 23.905], [3.961, 8.58, 22.152], [0.459, 0.599, 21.953], [3.341, 5.171, 17.774], [3.596, 7.46, 19.262], [7.459, 5.858, 21.957], [0.338, 2.159, 18.376], [0.014, 5.1, 14.356], [9.21, 3.008, 23.965], [5.708, 5.818, 23.909], [7.728, 4.564, 18.19], [7.46, 1.862, 23.534], [2.223, 8.776, 18.595], [7.459, 8.58, 22.15], [2.209, 0.563, 23.903], [3.959, 1.858, 23.535], [2.142, 3.334, 18.441], [0.432, 4.653, 18.183], [7.317, 9.042, 14.269], [9.34, 8.157, 13.453], [6.023, 8.994, 12.531], [4.185, 1.04, 19.851], [9.524, 3.94, 15.759], [0.943, 9.377, 13.125], [7.837, 1.763, 11.085], [7.617, 5.017, 11.236], [5.825, 4.652, 20.328], [8.017, 2.108, 18.742], [0.272, 6.044, 12.432], [5.856, 6.501, 18.669], [4.725, 6.409, 15.641], [2.481, 8.256, 14.625], [6.91, 2.464, 15.122], [5.507, 1.231, 18.012], [5.939, 2.006, 20.324], [9.354, 3.368, 17.632], [2.974, 2.512, 16.707], [2.882, 10.132, 15.31], [0.982, 3.516, 13.55], [1.95, 5.481, 15.104], [7.846, 7.485, 11.874], [3.71, 4.576, 15.66], [6.142, 3.126, 18.562]]}, "structure_after_r2SCAN": {"cell_angstrom": [10.5, 10.5, 29.0], "elements": "O O O O O O Si O O O O Si O Si O O O O O O Si Si O O O Si O O Si Si O O Si O O O Si Si O O O Si O Si O Si O O O O O Si Si Si O O Si Si O Si O Si O Si O O O Si O O O Si O Hf Hf O O Hf O Hf Hf O O Hf O O Hf O O O O O Hf Hf Hf O O O O O O Hf O Hf O O O Hf O Hf O Hf Hf Hf O O Hf O O O O O O Hf O O O O O O O O Hf O O O Hf Hf O O Hf Hf O O Ce Ce Zr O O O O O O O O O Ce Zr O O Zr O O O O O Ce Zr", "tags": "011100101001001010101011100101000010110010110100011001110010010011011101122211221122222221111111222122221222111221111121211112221121122121222111111111111111111111111111", "positions_angstrom": [[5.513, 0.102, 5.344], [9.583, 0.574, 9.531], [8.339, 5.727, 13.725], [6.334, 7.079, 10.017], [1.048, 9.253, 6.108], [4.401, 6.578, 8.233], [4.365, 3.471, 9.47], [0.268, 1.223, 5.303], [5.863, 0.774, 12.324], [9.171, 1.807, 7.29], [7.974, 6.078, 5.175], [2.157, 2.782, 12.693], [6.774, 4.021, 6.154], [9.333, 6.546, 7.917], [7.541, 9.633, 18.029], [2.059, 8.61, 8.422], [8.44, 10.006, 11.901], [5.366, 3.629, 8.235], [9.053, 6.612, 9.524], [2.837, 3.448, 8.795], [5.126, 7.676, 9.141], [8.251, 4.642, 5.954], [4.386, 4.688, 10.546], [7.132, 3.418, 13.229], [3.628, 3.599, 13.006], [6.03, 10.327, 8.359], [4.247, 4.987, 6.191], [6.322, 0.078, 9.911], [10.263, 1.562, 8.442], [2.411, 8.735, 10.006], [8.074, 7.434, 7.362], [4.642, 2.486, 5.936], [9.298, 1.867, 5.669], [9.106, 3.44, 5.232], [10.482, 1.057, 11.843], [2.879, 0.58, 5.843], [6.301, 1.412, 10.926], [1.471, 6.142, 11.365], [4.71, 0.629, 7.818], [7.489, 8.835, 5.248], [2.317, 1.185, 12.903], [4.408, 0.924, 6.228], [1.55, 7.641, 10.8], [1.295, 0.13, 12.161], [7.22, 0.104, 7.305], [4.192, 4.927, 12.128], [5.75, 8.758, 8.121], [9.016, 5.047, 7.343], [2.831, 7.26, 6.287], [1.982, 2.962, 11.11], [2.041, 10.125, 10.759], [1.318, 0.357, 6.224], [1.547, 7.996, 7.014], [1.534, 3.646, 9.738], [2.916, 5.953, 12.193], [1.315, 5.212, 10.038], [7.268, 7.373, 5.929], [4.265, 6.544, 6.611], [5.343, 9.091, 16.486], [5.257, 3.793, 6.622], [1.049, 0.831, 7.761], [7.809, 6.588, 10.591], [5.643, 7.14, 5.968], [7.098, 10.354, 5.693], [5.079, 2.298, 10.347], [4.042, 8.42, 10.127], [0.276, 7.023, 7.297], [9.063, 0.729, 11.084], [5.575, 5.431, 12.824], [0.235, 2.966, 9.097], [8.124, 0.929, 5.031], [7.229, 4.967, 12.803], [0.1, 7.14, 14.705], [0.368, 1.766, 23.3], [0.369, 7.021, 23.298], [5.622, 2.92, 23.722], [2.014, 9.774, 20.125], [4.628, 7.384, 17.08], [9.123, 8.171, 23.723], [9.12, 9.606, 22.194], [7.187, 0.4, 19.588], [9.173, 10.042, 19.98], [2.114, 8.169, 23.724], [7.368, 7.023, 23.303], [7.368, 0.517, 21.714], [3.868, 0.517, 21.711], [2.119, 4.356, 22.201], [5.619, 8.171, 23.731], [9.119, 5.729, 23.672], [0.596, 7.43, 18.595], [4.024, 3.145, 18.881], [2.721, 7.938, 16.604], [9.337, 8.688, 18.056], [7.155, 9.928, 16.032], [7.388, 5.713, 19.51], [3.251, 10.405, 17.981], [7.372, 3.243, 21.907], [3.869, 5.768, 21.716], [0.372, 5.76, 21.719], [4.291, 8.489, 13.118], [0.37, 3.234, 21.909], [3.868, 7.019, 23.303], [5.616, 0.479, 23.668], [2.118, 9.604, 22.193], [2.137, 1.86, 19.772], [0.369, 8.484, 21.9], [2.122, 5.727, 23.673], [5.62, 4.36, 22.197], [8.769, 7.065, 19.163], [3.976, 5.467, 19.477], [9.108, 4.597, 20.103], [5.618, 9.608, 22.199], [9.123, 4.358, 22.2], [0.511, 0.621, 19.587], [0.445, 9.9, 17.974], [5.646, 0.773, 15.045], [0.18, 5.747, 19.548], [5.508, 9.86, 20.089], [2.117, 2.916, 23.729], [8.883, 8.739, 16.113], [3.869, 3.242, 21.912], [8.11, 1.276, 15.886], [2.037, 4.753, 19.97], [3.99, 0.646, 16.272], [5.728, 3.398, 16.187], [9.118, 0.476, 23.667], [3.87, 8.491, 21.914], [0.368, 0.51, 21.715], [3.278, 5.094, 17.573], [3.512, 7.38, 19.048], [7.368, 5.77, 21.719], [0.252, 2.069, 18.164], [-0.02, 5.053, 14.265], [9.119, 2.919, 23.726], [5.617, 5.729, 23.671], [7.614, 4.452, 17.962], [7.369, 1.773, 23.296], [2.137, 8.694, 18.376], [7.368, 8.491, 21.912], [2.118, 0.474, 23.665], [3.868, 1.769, 23.297], [2.041, 3.245, 18.25], [0.339, 4.561, 17.953], [7.223, 9.011, 14.169], [9.266, 8.202, 13.61], [6.072, 9.127, 12.344], [4.087, 0.961, 19.635], [9.418, 3.866, 15.572], [0.907, 9.35, 13.089], [7.864, 1.884, 10.942], [7.625, 5.103, 11.212], [5.736, 4.552, 20.087], [7.932, 2.006, 18.556], [0.263, 5.953, 12.382], [5.764, 6.411, 18.448], [4.557, 6.41, 15.384], [2.559, 8.123, 14.398], [6.822, 2.364, 14.887], [5.46, 1.098, 17.795], [5.848, 1.909, 20.106], [9.247, 3.248, 17.42], [2.876, 2.441, 16.49], [2.88, 10.024, 15.086], [0.984, 3.443, 13.53], [1.875, 5.41, 15.01], [7.94, 7.596, 11.835], [3.637, 4.48, 15.495], [6.052, 3.021, 18.349]]}, "run_times": ["melt and quench of 2 cells with the learned potential PET-MAD, 64 runs (168 atoms): 3,961 to 6,236 s each on 4 vCPUs (AMD EPYC, Intel Xeon).", "r²SCAN relaxation, 126 runs (168 atoms): 419 to 7,261 s each on 16 vCPUs (AMD EPYC, Intel Xeon).", "HSE06 single point, 4 runs (168 atoms): 572 to 2,660 s each on 16 vCPUs (AMD EPYC, Intel Xeon).", "r²SCAN relaxation, with no result as it passed its time limit: 21,604 s on 16 vCPUs (AMD EPYC)."]}